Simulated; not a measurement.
{"formula": "CsPbScI6", "space_group": "P312", "property": "electric field gradients and quadrupole couplings", "method": {"name": "r²SCAN+rVV10", "program": "dft", "known_error": "In our tests on 74 crystals, 83 quadrupole couplings of various elements lay typically 10% from the measured ones, and within 25% four times in five, though small ones can be far off."}, "notes": ["The gradients are for atoms at rest. Vzz is the tensor's principal value of largest size. A coupling is the size of eQVzz/h, for the isotope's tabulated quadrupole moment Q (Stone, IAEA, INDC(NDS)-0833, 2021).", "Spin–orbit coupling is left out, which can move the gradients at and beside Pb and I. In our tests it moved some heavy elements' by next to nothing, and Bi's in Bi₂Se₃ by over half.", "We haven't compared a gradient at Pb with measurement, so the known error doesn't cover it.", "The remaining notes are on the crystal's structure and ground state.", "The gap of a halide in r²SCAN+rVV10 is typically 25 to 35% too narrow, by our tests.", "With spin–orbit coupling a gap in r²SCAN+rVV10 is usually too narrow, so it needn't be nearer the real one than the gap without."], "values": {"sites": {"Cs": {"Vzz_1e21_V_per_m2": -2.42, "asymmetry": 0.0, "isotope": "133Cs", "quadrupole_coupling_size_MHz": 0.201, "highest_NQR_line_MHz": 0.043}, "Pb": {"Vzz_1e21_V_per_m2": 1.04, "asymmetry": 0.0}, "Sc": {"Vzz_1e21_V_per_m2": -0.35, "asymmetry": 0.0, "isotope": "45Sc", "quadrupole_coupling_size_MHz": 1.87, "highest_NQR_line_MHz": 0.401}, "I": {"Vzz_1e21_V_per_m2": -19.7, "asymmetry": 0.47, "Vzz_axis": "at 90° to its shortest bond (to Sc)", "isotope": "127I", "quadrupole_coupling_size_MHz": 328, "highest_NQR_line_MHz": 94.7}}}, "structure": {"cell": {"a": 7.948, "c": 8.059}, "sites": [["Cs", "1a", 0, 0, 0], ["Pb", "1d", "1/3", "2/3", 0.5], ["Sc", "1f", "2/3", "1/3", 0.5], ["I", "6l", 0.3859, 0.0295, 0.714]], "relaxed_in": "r²SCAN+rVV10", "starting_structure": "a calculated one from the Alexandria database"}, "ground_state": {"method": "r²SCAN+rVV10", "program": "dft", "energy_above_hull_meV_per_atom": 62, "magnetic_order": "none"}, "notes_on_the_results": {"notes": ["By Löwdin's projections, I's p orbital along the axis of Vzz holds 1.89 electrons, and the two across it 1.73 each on average. These counts move charge from anions to cations, so they compare only between sites with like neighbours, and to about 0.03 electron. In our tests an imbalance of under 0.2 electron followed the gradient poorly."]}, "run_times": {"this_property": ["r²SCAN+rVV10 single point with electric field gradients (9 atoms, 5×5×5 k-mesh): 28 s on 4 vCPUs (AMD EPYC).", "r²SCAN+rVV10 single point (9 atoms, 5×5×5 k-mesh): 36 s on 4 vCPUs (AMD EPYC).", "Together these used 4.3 vCPU-minutes."]}}